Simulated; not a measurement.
{"formula": "RbK3Te2", "space_group": "P-4m2", "property": "electric field gradients and quadrupole couplings", "method": {"name": "r²SCAN+rVV10", "program": "dft", "known_error": "In our tests on 74 crystals, 83 quadrupole couplings of various elements lay typically 10% from the measured ones, and within 25% four times in five, though small ones can be far off."}, "notes": ["The gradients are for atoms at rest. Vzz is the tensor's principal value of largest size. A coupling is the size of eQVzz/h, for the isotope's tabulated quadrupole moment Q (Stone, IAEA, INDC(NDS)-0833, 2021). A site's number counts its element's sites in the structure's order.", "Spin–orbit coupling is left out, which can move the gradients at and beside Te. In our tests it moved some heavy elements' by next to nothing, and Bi's in Bi₂Se₃ by over half.", "The remaining notes are on the crystal's structure and ground state.", "The gap in r²SCAN+rVV10 is typically 20 to 30% too narrow, by our tests.", "With spin–orbit coupling a gap in r²SCAN+rVV10 is usually too narrow, so it needn't be nearer the real one than the gap without."], "caution": "Some of these results are doubtful; see the notes after them.", "values": {"sites": {"Rb": {"Vzz_1e21_V_per_m2": -0.43, "asymmetry": 0.0, "isotope": "87Rb", "quadrupole_coupling_size_MHz": 1.4, "highest_NQR_line_MHz": 0.699}, "K1": {"Vzz_1e21_V_per_m2": -0.25, "asymmetry": 0.0, "Vzz_axis": "along c", "isotope": "39K", "quadrupole_coupling_size_MHz": 0.366, "highest_NQR_line_MHz": 0.183}, "K2": {"Vzz_1e21_V_per_m2": 0.169, "asymmetry": 0.0, "Vzz_axis": "along c", "isotope": "39K", "quadrupole_coupling_size_MHz": 0.246, "highest_NQR_line_MHz": 0.123}, "K3": {"Vzz_1e21_V_per_m2": 0.26, "asymmetry": 0.0, "Vzz_axis": "along c", "isotope": "39K", "quadrupole_coupling_size_MHz": 0.376, "highest_NQR_line_MHz": 0.188}, "Te": {"Vzz_1e21_V_per_m2": 2.42, "asymmetry": 1.0}}}, "structure": {"cell": {"a": 5.809, "c": 8.216}, "sites": [["Rb", "1a", 0, 0, 0], ["K", "1b", 0.5, 0.5, 0], ["K", "1c", 0.5, 0.5, 0.5], ["K", "1d", 0, 0, 0.5], ["Te", "2g", 0, 0.5, 0.2569]], "relaxed_in": "r²SCAN+rVV10", "starting_structure": "a calculated one from the Open Quantum Materials Database"}, "ground_state": {"method": "r²SCAN+rVV10", "program": "dft", "energy_above_hull_meV_per_atom": 19, "magnetic_order": "none"}, "notes_on_the_results": {"notes": ["Where the asymmetry is near 1, Vzz's sign and axis say little."]}, "run_times": {"this_property": ["r²SCAN+rVV10 single point with electric field gradients (6 atoms, 150 k-points): 7 s on 4 vCPUs (AMD EPYC)."]}}